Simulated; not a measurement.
{"formula": "AlTi2O5", "space_group": "Cmcm", "property": "thermal expansion", "method": {"name": "harmonic phonons by finite displacements in r²SCAN+U", "program": "Our DFT code for the forces and phonopy 4.13 for the interpolation, with our own scripts for the force constants and sums", "known_error": "In our tests of r²SCAN, 11 of 136 crystals with a measured structure had an imaginary mode, and in 7 crystals whose lowest mode was at 20i to 73i cm⁻¹, VASP's lay within 9 cm⁻¹ of it."}, "notes": ["The k-mesh stands for a supercell 38 Å across, and not the 48 or more that we aim at in a metal, to keep within our limits on one calculation's memory and time.", "Wavevectors q are in the reciprocal axes of the conventional cell.", "The remaining notes are on the crystal's structure and ground state.", "r²SCAN+U can choose the wrong magnetic order, or give one to a crystal that really has none.", "A U can give moments to a compound with one d electron that really has none, as it does the metal SrVO₃, and VO₂, whose ions really pair."], "caution": "Some of these results are doubtful; see the notes after them.", "values": {"mean_linear_expansion_at_300_K_1e-6_per_K": null}, "structure": {"cell": {"a": 3.713, "b": 9.852, "c": 9.542}, "sites": [["Al", "4c", 0, 0.1889, 0.25], ["Ti", "8f", 0, 0.1312, 0.5737], ["O", "4c", 0, 0.7397, 0.25], ["O", "8f", 0, 0.0558, 0.1165], ["O", "8f", 0, 0.3128, 0.085]], "relaxed_in": "r²SCAN+U (U = 1.4 eV on Ti)", "starting_structure": "a calculated one from the Alexandria database"}, "ground_state": {"method": "r²SCAN+U", "program": "our DFT code", "energy_above_hull_meV_per_atom": 37, "magnetic_order": "ferromagnetic", "kind_of_order_is_decided_in_this_method": false}, "notes_on_the_results": {"notes": ["No expansion was calculated, since the quasi-harmonic approximation needs every phonon to be real.", "With so small a gap the electrons are smeared by 0.15 eV, as a metal's are, which can put some of them across it.", "There are imaginary modes at 8 of the 12 wavevectors that were calculated. The lowest calculated mode is 805i cm⁻¹ at q = (1/2, 1/2, 0). It has 92% of its kinetic energy on O. O moves furthest. So the crystal, as calculated, would distort at 0 K.", "With a Hubbard U, so large an imaginary mode probably means that the electrons' calculated state is itself unstable, or nearly so, to an order of charges or orbitals that its cell or symmetry leaves out. It then doesn't show that the real crystal distorts. So none of its frequencies counts as a value.", "The remaining notes are on the crystal's structure and ground state.", "The magnetic order is undecided, since the lowest states are too close to rank with confidence."]}, "run_times": {"this_property": ["Our DFT code, r²SCAN+U single point, 143 runs (spin-polarised): from 33 s (16 atoms, 256 k-points) to 6.3 min (64 atoms, 64 k-points) on 16 vCPUs (AMD EPYC), summing to 6.2 h.", "phonopy, phonon spectrum and thermal properties from given force constants (16 atoms): 3 s on 4 vCPUs (AMD EPYC).", "phonopy, phonon density of states from given force constants (16 atoms): 3 s on 4 vCPUs (AMD EPYC).", "Together these used 99 vCPU-hours."]}}